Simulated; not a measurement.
{"formula": "ZrIrSn", "space_group": "P-62c", "property": "relaxed structure and ground state", "method": {"name": "PBE", "program": "dft", "in_general": "The crystal is relaxed with density functional theory in a plane-wave PAW code, using PBE, a GGA functional, with spin. DFT starts from a learned potential's guess (PET-MAD or PET-OMat) where that lies near the starting structure, and from the starting structure too where the guess goes far. A few collinear magnetic orders are tried wherever a moment survives, and the relaxation keeps the starting symmetry unless such an order lowers it. All this is at 0 K, for perfectly ordered crystals, without zero-point energy, spin–orbit coupling, a Hubbard U or long-range dispersion forces."}, "structure": {"cell": {"a": 7.393, "c": 7.401}, "sites": [["Zr", "6h", 0.0192, 0.4046, 0.25], ["Ir", "2b", 0, 0, 0.25], ["Ir", "4f", "1/3", "2/3", 0.5389], ["Sn", "6g", 0.7292, 0, 0]], "relaxed_in": "PBE", "starting_structure": "a calculated one from the Materials Project", "before_relaxation": {"space_group": "P-62c", "cell": {"a": 7.352, "c": 7.406}, "sites": [["Zr", "6h", 0.0189, 0.4045, 0.25], ["Ir", "2b", 0, 0, 0.25], ["Ir", "4f", "1/3", "2/3", 0.5385], ["Sn", "6g", 0.7296, 0, 0]]}}, "values": {"volume_Å3_per_atom": 19.46, "density_g_per_cm3": 11.44, "formation_energy_eV_per_atom": -0.742, "band_gap_eV": 0.0, "magnetic_order": "none"}, "notes_on_the_results": {"notes": ["Relaxed ZrIrSn: space group P-62c, 18 atoms in the primitive cell, 19.46 Å³ per atom, 11.44 g/cm³", "Neighbours: Zr has 5 Ir (2 at 2.85, 1 at 2.92 and 2 at 3.04 Å), 6 Sn (2 at 3.09, 2 at 3.11 and 2 at 3.25 Å) and 4 Zr (2 at 3.71 and 2 at 3.73 Å). Ir1 has 6 Sn at 2.73 Å and 3 Zr at 2.92 Å. Ir2 has 3 Sn at 2.74 Å, 6 Zr (3 at 2.85 and 3 at 3.04 Å) and 1 Ir at 3.12 Å. Sn has 4 Ir (2 at 2.73 and 2 at 2.74 Å) and 6 Zr (2 at 3.09, 2 at 3.11 and 2 at 3.25 Å). The shortest Sn–Sn distance is 3.47 Å.", "Formation energy: −0.742 eV per atom, from hcp Zr (space group P6_3/mmc), fcc Ir (space group Fm-3m) and grey Sn (space group Fd-3m).", "Magnetism: no moments. No lower state came from starting with parallel spins.", "Band gap (PBE): none, so it is a metal. The density of states at the Fermi level, averaged over about 0.1 eV, is 0.45 per eV per atom."]}, "run_times": {"this_calculation": ["The learned potential PET-MAD, first guess at the structure, which DFT may not use (18 atoms): 11 s on 4 vCPUs (AMD EPYC).", "PBE single point, 5 runs (18 atoms): from 15 s (5×5×5 k-mesh, light settings) to 41 s (7×7×7 k-mesh) on 4 vCPUs (AMD EPYC), summing to 2.2 min.", "PBE relaxation (18 atoms, 5×5×5 k-mesh, 7 steps): 22 s on 16 vCPUs (Intel Xeon).", "PBE single point with band energies (18 atoms, 162 k-points, bands at 80 k-points): 22 s on 16 vCPUs (AMD EPYC).", "Together these used 21 vCPU-minutes."]}}